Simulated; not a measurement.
{"formula": "Sr6La2Al5Ta3O24", "space_group": "R-3m", "property": "electric field gradients and quadrupole couplings", "method": {"name": "r²SCAN", "program": "dft", "known_error": "In our tests on 74 crystals, 83 quadrupole couplings of various elements lay typically 10% from the measured ones, and within 25% four times in five, though small ones can be far off."}, "notes": ["The gradients are for atoms at rest. Vzz is the tensor's principal value of largest size. A coupling is the size of eQVzz/h, for the isotope's tabulated quadrupole moment Q (Stone, IAEA, INDC(NDS)-0833, 2021). A site's number counts its element's sites in the structure's order.", "Spin–orbit coupling is left out, which can move the gradients at and beside Ta. In our tests it moved some heavy elements' by next to nothing, and Bi's in Bi₂Se₃ by over half.", "The remaining notes are on the crystal's structure and ground state.", "In a wide-gap oxide of Ti, V, Nb, Ta, Mo or W, the gap in r²SCAN is typically 0 to 15% below the measured edge of absorption, by our tests."], "values": {"sites": {"Sr1": {"Vzz_1e21_V_per_m2": -0.155, "asymmetry": 0.0, "isotope": "87Sr", "quadrupole_coupling_size_MHz": 1.15, "highest_NQR_line_MHz": 0.191}, "Sr2": {"Vzz_1e21_V_per_m2": 0.47, "asymmetry": 0.0, "isotope": "87Sr", "quadrupole_coupling_size_MHz": 3.49, "highest_NQR_line_MHz": 0.582}, "Sr3": {"Vzz_1e21_V_per_m2": 0.76, "asymmetry": 0.0, "isotope": "87Sr", "quadrupole_coupling_size_MHz": 5.64, "highest_NQR_line_MHz": 0.939}, "La": {"Vzz_1e21_V_per_m2": -1.52, "asymmetry": 0.0, "isotope": "139La", "quadrupole_coupling_size_MHz": 7.57, "highest_NQR_line_MHz": 1.62}, "Al1": {"Vzz_1e21_V_per_m2": 0.27, "asymmetry": 0.0, "Vzz_axis": "along c", "isotope": "27Al", "quadrupole_coupling_size_MHz": 0.947, "highest_NQR_line_MHz": 0.284}, "Al2": {"Vzz_1e21_V_per_m2": -0.078, "asymmetry": 0.0, "Vzz_axis": "along c", "isotope": "27Al", "quadrupole_coupling_size_MHz": 0.275, "highest_NQR_line_MHz": 0.082}, "Al3": {"Vzz_1e21_V_per_m2": 0.036, "asymmetry": 0.0, "Vzz_axis": "along c", "isotope": "27Al", "quadrupole_coupling_size_MHz": 0.127, "highest_NQR_line_MHz": 0.038}, "Ta1": {"Vzz_1e21_V_per_m2": -2.23, "asymmetry": 0.0, "isotope": "181Ta", "quadrupole_coupling_size_MHz": 171, "highest_NQR_line_MHz": 36.7}, "Ta2": {"Vzz_1e21_V_per_m2": -3.07, "asymmetry": 0.0, "isotope": "181Ta", "quadrupole_coupling_size_MHz": 235, "highest_NQR_line_MHz": 50.4}, "O1": {"Vzz_1e21_V_per_m2": 2.0, "asymmetry": 0.03, "isotope": "17O", "quadrupole_coupling_size_MHz": 1.24, "highest_NQR_line_MHz": 0.371}, "O2": {"Vzz_1e21_V_per_m2": 2.59, "asymmetry": 0.41, "isotope": "17O", "quadrupole_coupling_size_MHz": 1.61, "highest_NQR_line_MHz": 0.467}, "O3": {"Vzz_1e21_V_per_m2": 1.89, "asymmetry": 0.17, "isotope": "17O", "quadrupole_coupling_size_MHz": 1.17, "highest_NQR_line_MHz": 0.349}, "O4": {"Vzz_1e21_V_per_m2": 1.7, "asymmetry": 0.66, "isotope": "17O", "quadrupole_coupling_size_MHz": 1.05, "highest_NQR_line_MHz": 0.295}}}, "structure": {"cell": {"a": 5.466, "c": 53.711}, "sites": [["Sr", "6c", 0, 0, 0.06], ["Sr", "6c", 0, 0, 0.1877], ["Sr", "6c", 0, 0, 0.437], ["La", "6c", 0, 0, 0.3145], ["Al", "3a", 0, 0, 0], ["Al", "6c", 0, 0, 0.1246], ["Al", "6c", 0, 0, 0.3737], ["Ta", "3b", 0, 0, 0.5], ["Ta", "6c", 0, 0, 0.2504], ["O", "18h", 0.1636, 0.8364, 0.1453], ["O", "18h", 0.1645, 0.8355, 0.6467], ["O", "18h", 0.1637, 0.8363, 0.8959], ["O", "18h", 0.1647, 0.8353, 0.3944]], "relaxed_in": "r²SCAN", "starting_structure": "a calculated one from the Materials Project"}, "ground_state": {"method": "r²SCAN", "program": "dft", "energy_above_hull_meV_per_atom": 9, "magnetic_order": "none"}, "notes_on_the_results": {"notes": ["By Löwdin's projections, Al1's p orbital along the axis of Vzz holds 0.46 electrons, and the two across it 0.45 each on average; Al2's p orbital along the axis of Vzz holds 0.45 electrons, and the two across it 0.45 each on average; Al3's p orbital along the axis of Vzz holds 0.45 electrons, and the two across it 0.45 each on average. These counts move charge from anions to cations, so they compare only between sites with like neighbours, and to about 0.03 electron. In our tests an imbalance of under 0.2 electron followed the gradient poorly."]}, "run_times": {"this_property": ["r²SCAN single point with electric field gradients (40 atoms, 100 k-points): 11 s on 16 vCPUs (AMD EPYC).", "r²SCAN single point (40 atoms, 100 k-points): 16 s on 16 vCPUs (AMD EPYC).", "Together these used 7.2 vCPU-minutes."]}}